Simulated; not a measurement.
{"formula": "SrCeBr6", "space_group": "C2/c", "property": "spin–orbit splittings at the band edges", "method": {"name": "r²SCAN with spin–orbit coupling", "program": "dft", "known_error": "In our tests on 11 semiconductors with no atom heavier than tellurium, r²SCAN's split-off energies were typically 5% under the measured ones (in Carrier and Wei, arXiv:cond-mat/0403409), while its gaps are usually too narrow, and its spin splittings have had only one test against measurement (Sakano et al., arXiv:1205.3005)."}, "notes": ["The bands, and so the gap, were made self-consistent with spin–orbit coupling, with no atom moved.", "The crystal has an inversion, which with time reversal keeps every level twofold, so no band's spins are split.", "Coordinates of k are in the reciprocal axes of the conventional cell.", "The remaining notes are on the crystal's structure and ground state.", "r²SCAN leaves the 4f electron of trivalent Ce at the Fermi level, which can make an insulator a metal. A partly filled 4f shell has several states in r²SCAN, and a calculation can end in one that is up to 0.1 eV per atom above the lowest.", "The gap of a halide in r²SCAN+rVV10 is typically 25 to 35% too narrow, by our tests."], "caution": "The crystal's structure or ground state is in some doubt; see the notes after the results.", "values": {"r²SCAN_gap_without_the_coupling_eV": 1.4, "r²SCAN_gap_with_the_coupling_eV": 1.31, "valence_top_at": "zone-boundary point k = (0, 1, 0)", "conduction_bottom_at": "near k = (0.17, 0.5, 0.17)", "valence_spin_splitting_meV": 0, "valence_spin_splitting_coefficient_α_eV_Å": 0, "conduction_spin_splitting_meV": 0, "conduction_spin_splitting_coefficient_α_eV_Å": 0}, "structure": {"cell": {"a": 7.548, "b": 12.803, "c": 12.705, "beta": 101.76}, "sites": [["Sr", "4e", 0, 0.0812, 0.25], ["Ce", "4e", 0, 0.417, 0.25], ["Br", "8f", 0.108, 0.2627, 0.1217], ["Br", "8f", 0.1121, 0.4261, 0.627], ["Br", "8f", 0.1518, 0.0835, 0.6204]], "relaxed_in": "r²SCAN+rVV10", "starting_structure": "a guess, made by putting other elements into another crystal's structure, and relaxing or resizing it with learned potentials"}, "ground_state": {"method": "r²SCAN+rVV10", "program": "dft", "energy_above_hull_meV_per_atom": 42, "magnetic_order": "none"}, "notes_on_the_results": {"notes": ["Without the coupling, the valence edge at the zone-boundary point k = (0, 1, 0) has three levels within 187 meV. With it, the second pair of levels there lies 144 meV lower than the first, and the third 235 meV lower. The closest fit to one threefold level has a split-off energy of 109 meV. That doesn't count as a value, since without the coupling another level lies only 62 meV beyond them, and may be among those pairs.", "Without the coupling, the conduction edge isn't a threefold level that lies clear of the other bands, so it gets no split-off energy.", "The remaining notes are on the crystal's structure and ground state.", "Its Ce comes out tetravalent, with no moment, which is doubtful in a compound without N, O, F or Cl: in our tests Ce was trivalent in all 30 such compounds that had a gap and a measured structure, though most of their formulas ask for that. So the real crystal, if it exists, may have moments on Ce, and then a narrower gap or none, whatever the method's usual error."]}, "run_times": {"this_property": ["r²SCAN single point (16 atoms, 18 k-points): 12 s on 4 vCPUs (AMD EPYC).", "r²SCAN single point (16 atoms, 63 k-points): 10 s on 16 vCPUs (AMD EPYC).", "r²SCAN single point with band energies, 2 runs (16 atoms, 18 k-points): 9 s (bands at 21 k-points) and 12 s (bands at 54 k-points) on 16 vCPUs (AMD EPYC).", "r²SCAN+SOC single point with band energies (16 atoms, 18 k-points, with a search for the band edges over many further k-points): 19 s on 16 vCPUs (AMD EPYC).", "Together these used 14 vCPU-minutes."]}}